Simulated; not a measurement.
{"formula": "Ba2AlMoO6", "space_group": "I4/mmm", "property": "orbital make-up of the electronic states", "method": {"name": "r²SCAN+U (U = 2.7 eV on Mo), with Löwdin's projections of the states", "program": "our DFT code", "known_error": "In our tests on eleven compounds of Cr to Ni, VASP's U, which acts on other orbitals than our DFT code's, gave the d states 1 to 9 points more of the valence edge, in one made the lowest empty state another band's, and moved the d states' centre up by up to 0.4 eV and the anion's p down by up to 0.6 in the five where those were compared, while another choice of orbitals often changes a share by 10 to 60% of itself."}, "notes": ["Our DFT code projects the states on free atoms' orbitals, made orthogonal by Löwdin's method, and our own script averages over energy, so counts and shares are approximate.", "A shell's centre is the mean energy of the middle 80% of its filled states, over all its element's atoms, and its marks are the means around their 10% and 90% points. Its count includes its share of the bonds, so a formally empty shell has one too.", "What a shell has below the lowest energy that is counted, as in the 2s bands of N, O and F, is left out, so its count can be short.", "Energies are from the valence-band top, and states are counted down to −12 eV, or −17 for Ba 5p. A shell may have gaps between its marks, so its centre is a mean and needn't be a level. Weight in a distant band can pull a mark far out, and the centre too.", "The U lowers the filled states of the shell that it acts on and raises the empty ones, so these figures depend on its size.", "The shares of the highest filled and the lowest empty state are means over any states that are degenerate with them. Those within 0.3 eV can differ, since a flatter band nearby can outweigh that state.", "The rest of the states lies in shells that aren't named, such as most elements' outer s, or in no orbital, as between the atoms. Most metals' empty p shells aren't projected on, so their neighbours' counts and shares take in part of that weight.", "The empty d shell of Ba is projected on for the shares, and not for the counts.", "The d shell of Ba is wide enough to take in part of the neighbours' states, so its weight in the filled states can be too high.", "These states are calculated without spin–orbit coupling, which would split Ba 5p.", "The remaining notes are on the crystal's structure and ground state.", "The gap in r²SCAN+U may be too narrow, but a U on Mo or W can also open a gap in a crystal that is really a metal.", "r²SCAN+U can choose the wrong magnetic order, or give one to a crystal that really has none.", "A U can give moments to a compound with one d electron that really has none, as it does the metal SrVO₃, and VO₂, whose ions really pair."], "caution": "The crystal's structure or ground state is in some doubt; see the notes after the results.", "values": {"filled_shells": {"Ba 5p": {"electrons_per_atom": 5.9, "centre_eV": -11.34, "lower_mark_eV": -11.8, "upper_mark_eV": -9.0}, "Al 3p": {"electrons_per_atom": 0.7, "centre_eV": -5.37, "lower_mark_eV": -8.5, "upper_mark_eV": -3.1}, "Mo 4d": {"electrons_per_atom": 3.6, "centre_eV": -4.83, "lower_mark_eV": -7.0, "upper_mark_eV": -1.3}, "O 2p": {"electrons_per_atom": 5.1, "centre_eV": -3.5, "lower_mark_eV": -6.2, "upper_mark_eV": -1.8}}, "shares_within_0.3_eV_of_the_valence_band_top_percent": {"O 2p": 52, "Mo 4d": 41, "Ba 5d": 4, "the rest": 3}, "shares_within_0.3_eV_of_the_conduction_band_bottom_percent": {"Mo 4d": 66, "O 2p": 24, "Ba 5d": 5, "the rest": 4}, "shares_of_the_highest_filled_state_percent": {"O 2p": 59, "Mo 4d": 37, "Ba 5d": 1, "the rest": 3}, "shares_of_the_lowest_empty_state_percent": {"Mo 4d": 67, "O 2p": 22, "Ba 5d": 6, "the rest": 4}}, "structure": {"cell": {"a": 5.653, "c": 7.846}, "sites": [["Ba", "4d", 0, 0.5, 0.25], ["Al", "2a", 0, 0, 0], ["Mo", "2b", 0, 0, 0.5], ["O", "4e", 0, 0, 0.2555], ["O", "8h", 0.2443, 0.2443, 0]], "relaxed_in": "r²SCAN+U (U = 2.7 eV on Mo)", "starting_structure": "a calculated one from the Alexandria database"}, "ground_state": {"method": "r²SCAN+U", "program": "our DFT code", "energy_above_hull_meV_per_atom": 59, "magnetic_order": "antiferromagnetic"}, "notes_on_the_results": {"notes": ["The highest energy at which Ba 5p holds most of the states is −10.90 eV, and the next band begins 2.95 eV above that.", "The remaining notes are on the crystal's structure and ground state.", "The electrons with a U may settle in several states, and this is the lowest that a search found in this cell."]}, "run_times": {"this_property": ["Our DFT code, r²SCAN+U single point with density of states, 2 runs (20 atoms, 144 k-points, 700-point k-mesh for the density of states, spin-polarised): 70 to 80 s each on 16 vCPUs (AMD EPYC).", "Of these, the runs added for the analysis of the shells (methods run: r²SCAN+U) used 21 vCPU-minutes.", "Of these, the runs added for the analysis of the band edges (methods run: r²SCAN+U) used 19 vCPU-minutes.", "A calculation may also rest on runs that weren't added for it."]}}